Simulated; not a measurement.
{"material": "amorphous Sb₂₄Se₂₈Te₂₈S₂₀", "nominal_atomic_percent": {"S": 20.0, "Sb": 24.0, "Se": 28.0, "Te": 28.0}, "how_its_cells_were_made": "A learned potential (a NEP) cooled 6 melts of about 100 atoms (starting temperature 1200 K) at 0.7 K/ps, under 0.3 GPa, and another, PET-MAD, annealed them. VASP, in r²SCAN+rVV10 without spin, then relaxed each glass's atoms and volume at 0 K. The melts were cooled under a load, which was chosen to bring six trial glasses near their measured densities. So fast a quench leaves more disorder than a real glass has, and the composition may really crystallise or unmix.", "cell": "Number 1 of 6. One cell's values scatter about the glass's.", "atoms_in_the_cell": {"S": 20, "Sb": 24, "Se": 28, "Te": 28}, "structure": {"method": "A learned potential's quench, last relaxed in r²SCAN+rVV10 by our DFT code.", "cubic_cell_side_angstrom": 14.613, "positions_angstrom": {"S": [[14.07, 4.23, 1.78], [12.77, 0.34, 6.58], [1.3, 0.59, 12.56], [9.27, 11.64, 12.25], [12.09, 9.12, 13.26], [3.82, 10.81, 13.67], [0.98, 0.82, 4.07], [11.13, 13.78, 9.87], [5.12, 9.34, 10.64], [7.34, 4.22, 7.42], [9.95, 6.63, 8.48], [8.79, 8.24, 12.45], [7.64, 0.25, 10.48], [4.73, 14.19, 13.7], [2.45, 5.84, 7.94], [0.35, 2.86, 7.36], [5.73, 7.23, 13.88], [9.23, 6.38, 5.12], [3.87, 12.71, 10.72], [8.98, 10.61, 6.49]], "Sb": [[14.47, 0.23, 1.96], [2.67, 12.94, 12.88], [7.86, 6.63, 7.14], [14.56, 13.61, 5.42], [7.19, 3.78, 9.83], [14.27, 14.57, 10.82], [8.61, 3.94, 3.11], [11.62, 11.85, 11.32], [7.86, 5.87, 14.17], [10.47, 13.68, 5.27], [11.34, 5.84, 6.58], [9.43, 1.36, 11.8], [11.02, 7.89, 11.39], [5.52, 11.38, 12.01], [0.49, 3.86, 9.65], [8.86, 13.28, 8.97], [8.47, 10.25, 3.93], [2.03, 4.16, 6.13], [1.24, 5.83, 2.61], [14.07, 11.59, 14.46], [0.45, 7.39, 7.97], [12.59, 2.4, 5.24], [11.13, 9.54, 6.21], [9.81, 9.61, 14.23]], "Se": [[1.51, 12.91, 0.98], [8.64, 12.8, 3.31], [4.05, 7.57, 2.53], [4.02, 2.99, 8.39], [4.84, 13.6, 1.18], [8.94, 0.33, 6.97], [10.81, 1.14, 3.71], [9.37, 7.4, 1.31], [13.24, 2.37, 10.61], [12.46, 11.68, 6.97], [0.11, 5.56, 4.96], [11.15, 2.15, 0.26], [13.32, 12.75, 3.29], [12.61, 13.73, 13.93], [10.69, 9.9, 9.75], [13.21, 5.89, 9.02], [1.5, 14.52, 9.01], [11.03, 9.84, 3.61], [9.7, 3.55, 10.36], [1.24, 8.35, 10.29], [0.19, 3.49, 14.47], [0.55, 11.51, 12.14], [7.07, 6.29, 10.51], [6.93, 2.75, 4.56], [10.83, 3.35, 6.88], [7.37, 10.03, 1.15], [6.66, 4.93, 1.71], [3.03, 3.74, 2.54]], "Te": [[2.79, 1.81, 10.4], [11.62, 6.06, 1.36], [7.3, 2.42, 13.5], [0.05, 6.65, 11.89], [5.02, 9.94, 2.08], [2.59, 11.46, 4.07], [1.59, 9.17, 0.6], [10.77, 13.0, 1.09], [13.79, 10.41, 8.8], [6.88, 9.94, 9.1], [4.12, 8.09, 6.44], [5.41, 11.94, 7.84], [14.28, 8.54, 2.46], [4.79, 6.4, 11.81], [0.92, 9.63, 5.16], [4.07, 3.89, 12.6], [2.0, 6.76, 13.87], [5.69, 1.26, 2.61], [11.18, 4.42, 13.8], [5.14, 10.45, 5.32], [1.76, 10.69, 7.84], [5.22, 6.43, 4.5], [8.72, 13.37, 13.87], [8.65, 1.59, 1.16], [2.21, 2.11, 0.78], [5.87, 13.73, 4.4], [3.72, 14.3, 6.12], [5.51, 1.05, 7.72]]}}, "density": {"method": "The volume that VASP's r²SCAN+rVV10 gave after the learned potential's quench.", "known_error": "It was about 4% under the measured density in 32 chalcogenide glasses and films.", "g_per_cm3": 4.97}, "thermal_conductivity": {"method": "Calculated by the harmonic theory of Allen and Feldman, in r²SCAN+rVV10 without spin, by our plane-wave PAW DFT code. That relaxed the cell's atoms again at its volume, to 0.003 eV/Å, and found its force constants by perturbation theory, at 300 eV and Γ. They were interpolated to 4×4×4 wavevectors, with the long-ranged forces of the Born charges. A mode's diffusivity sums its couplings to the others by the heat flux, and we gave that sum's delta function a Gaussian's standard deviation of 0.33 meV, which is four spacings of the lower half of the modes. The modes have Bose–Einstein statistics, and the structure is frozen at every temperature. Anharmonicity, the long free paths of sound waves, any electrons' heat and a film's interfaces are left out.", "known_error": "It usually reads low, and it failed its check on changes. For about 35 chalcogenide glasses and films at room temperature, it gave a median of about 0.75 of the measured value, and 0.6 to 1.15 for eight in ten. Most bulk selenides read about 0.7, as did Ge₂Sb₂Te₅, the best-measured film, while one laboratory's films and two Te-rich glasses mostly read high. It followed the changes among bulk Ge–Ga–Se glasses, but among like tellurides it did worse than assuming none. Other temperatures are unchecked, and many such glasses soften or crystallise below 600 K.", "cautions": ["Some of these results are doubtful; see the notes after them."], "at_300_k_w_per_m_k": 0.149, "along_x_y_and_z_at_300_k_w_per_m_k": [0.131, 0.158, 0.159], "by_temperature_w_per_m_k": {"100 K": 0.137, "150 K": 0.144, "200 K": 0.147, "250 K": 0.148, "300 K": 0.149, "400 K": 0.15, "500 K": 0.15, "600 K": 0.151}, "notes_on_the_results": {"cautions": ["In this cell, some interpolated modes away from Γ are imaginary, and are left out."]}}, "run_times": ["r²SCAN+rVV10 relaxation, perturbation theory with a field and Allen–Feldman sums in our DFT code (100 atoms): 971 s on 16 vCPUs (AMD EPYC)."]}